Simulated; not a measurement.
{"formula": "Ba5NbN4F2", "space_group": "Amm2", "property": "Bader charges", "method": {"name": "r²SCAN, with Bader's analysis of the density", "program": "our DFT code", "known_error": "In our tests on over 100 crystals, our DFT code's and VASP's mean charges of an element differed by 0.01 e in the median, and by about 0.3 e at most, in perchlorates, where our DFT code's match a calculation with all the electrons."}, "notes": ["A Bader charge is not an oxidation state: in a salt it's usually smaller, and in an alloy it also counts how the atoms share the space.", "Our own script averages the atoms' charges, and gives any maximum of the density on a bond between two like atoms of a non-metal or metalloid to those atoms.", "The remaining notes are on the crystal's structure and ground state.", "r²SCAN can choose the wrong magnetic order, or give one to a crystal that really has none."], "caution": "The crystal's structure or ground state is in some doubt; see the notes after the results.", "values": {"mean_charges_e": {"Ba": 1.35, "Nb": 2.23, "N": -1.74, "F": -0.88}, "mean_basin_volumes_Å3": {"Ba": 27.0, "Nb": 12.9, "N": 19.4, "F": 15.3}, "electrons_outside_the_atoms_per_formula_unit": 0.26}, "structure": {"cell": {"a": 7.869, "b": 10.44, "c": 6.378}, "sites": [["Ba", "2a", 0, 0, 0], ["Ba", "8f", 0.2747, 0.1765, 0.484], ["Nb", "2b", 0.5, 0, 0.9936], ["N", "4c", 0.2981, 0, 0.1745], ["N", "4e", 0.5, 0.1546, 0.8146], ["F", "4d", 0, 0.2356, 0.7636]], "relaxed_in": "r²SCAN", "starting_structure": "a calculated one from the Alexandria database"}, "ground_state": {"method": "r²SCAN", "program": "our DFT code", "energy_above_hull_meV_per_atom": 65, "magnetic_order": "ferromagnetic", "kind_of_order_is_decided_in_this_method": false}, "notes_on_the_results": {"notes": ["The density has maxima away from the nuclei, whose 0.26 electrons per formula unit belong to no atom.", "The basins leave out 2% of the cell, where the density is under 0.001 electrons per bohr³ or belongs to no atom.", "The remaining notes are on the crystal's structure and ground state.", "The magnetic order is undecided, since a rougher run with opposed spins, which are slight within the atomic spheres, ended near or below parallel spins and wasn't followed up.", "In r²SCAN, a gap as narrow as this crystal's is often half the real one, or less."]}, "run_times": {"this_property": ["Our DFT code, r²SCAN single point with Bader charges (12 atoms, 144 k-points, spin-polarised): 90 s on 4 vCPUs (AMD EPYC)."]}}